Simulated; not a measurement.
{"formula": "MgAgAl4", "space_group": "C2/m", "property": "plasma frequency and Fermi velocity", "method": {"name": "r²SCAN", "program": "The DFT code and BoltzTraP2 26.3.1", "known_error": "In our tests on 28 metals, its plasma frequencies missed the measured ones by 13% in the median and were mostly too high, most of all in the magnets Fe and FeSn, at 1.7 and 2.6 times the measured."}, "notes": ["BoltzTraP2 interpolated the bands from 4057 irreducible k-points. The sums over the Fermi surface are at 300 K, without spin–orbit coupling. The plasma frequency is Drude's, unscreened. All electrons are taken to have one mean free path λ, which isn't calculated. Correlations that make electrons heavier are left out."], "structure": {"cell": {"a": 5.003, "b": 8.7, "c": 5.004, "beta": 109.65}, "sites": [["Mg", "2a", 0, 0, 0], ["Ag", "2d", 0, 0.5, 0.5], ["Al", "4g", 0, 0.332, 0], ["Al", "4h", 0, 0.1738, 0.5]], "relaxed_in": "r²SCAN", "starting_structure": "a calculated one from the Alexandria database"}, "values": {"plasma_frequency_eV": 8.58, "rms_fermi_velocity_1e5_m_per_s": 12.2, "resistivity_times_mean_free_path_1e-16_ohm_m2": 8.5, "lowest_plasma_frequency_eV": 7.93, "highest_plasma_frequency_eV": 9.21, "resistivity_times_mean_free_path_along_best_axis_1e-16_ohm_m2": 7.45, "resistivity_times_mean_free_path_along_worst_axis_1e-16_ohm_m2": 9.77}, "ground_state": {"method": "r²SCAN", "program": "dft", "energy_above_hull_meV_per_atom": 108, "magnetic_order": "none"}, "notes_on_the_results": {"notes": ["The plasma frequency is 9.21 eV at 3° from [101], 8.55 at 3° from [10−1] and 7.93 along b, with a root mean square of 8.58. On their own k-mesh, these sums have 0.33 states per eV and atom at the Fermi level.", "The resistivity times λ is 7.45 × 10⁻¹⁶ Ω m² along [101], 8.60 along [10−1] and 9.77 along b, with a harmonic mean of 8.50."]}, "run_times": {"this_property": ["r²SCAN single point with band energies, 8 runs (6 atoms, 8×8×8 k-mesh): from 5 s (bands at 595 k-points) to 10 s (bands at 2,028 k-points) on 16 vCPUs (AMD EPYC), summing to 61 s.", "BoltzTraP2, band interpolation and Boltzmann transport, 3 runs (6 atoms, 6 bands): from 14 s (595 irreducible k-points) to 20 s (1,550 irreducible k-points) on 4 vCPUs (AMD EPYC), summing to 49 s.", "BoltzTraP2, band interpolation and Boltzmann transport (6 atoms, 6 bands, 4,057 irreducible k-points): 42 s on 32 vCPUs (AMD EPYC).", "Together these used 42 vCPU-minutes."]}}